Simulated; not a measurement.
{"formula": "Li8NbO6", "space_group": "P-1", "property": "magnetic ordering temperature, exchange couplings and magnons", "method": {"name": "r²SCAN fit to collinear orders' energies, with a classical Monte Carlo", "program": "The DFT code and UppASD 6.0.2", "known_error": "On insulators in our tests, it came within a quarter of the measured ordering temperature for 8 of 17, and was mostly too high."}, "notes": ["The couplings are from the energies of collinear orders, with the relaxed crystal held. 14 runs were made, in cells of up to 30 atoms. The k-meshes have 72 to 96 points.", "They are fitted to E = −Σ J e·e over pairs of unit vectors, so a positive J favours parallel spins. There are 7 couplings, out to 8.0 Å, which take in those of longer bonds. They have as many terms as there are energies, so nothing tests the fit.", "The magnons are from linear spin-wave theory without anisotropy.", "The Curie–Weiss temperature is much rougher than an ordering temperature, and can have the wrong sign where couplings compete.", "A coupling's neighbours are the number of such pairs that an atom of its first site has, on average.", "With the same couplings, quantum spins S would have mean-field and Curie–Weiss temperatures (S + 1)/S times as large as these classical ones.", "The remaining notes are on the crystal's structure and ground state.", "r²SCAN can choose the wrong magnetic order, or give one to a crystal that really has none."], "caution": "The crystal's structure or ground state is in some doubt; see the notes after the results.", "structure": {"cell": {"a": 5.332, "b": 5.453, "c": 5.923, "alpha": 91.19, "beta": 115.77, "gamma": 118.99}, "sites": [["Li", "2i", 0.1283, 0.2356, 0.637], ["Li", "2i", 0.263, 0.496, 0.3671], ["Li", "2i", 0.2999, 0.6317, 0.9748], ["Li", "2i", 0.4117, 0.8973, 0.6461], ["Nb", "1a", 0, 0, 0], ["O", "2i", 0.1298, 0.9057, 0.754], ["O", "2i", 0.1564, 0.7628, 0.2437], ["O", "2i", 0.4812, 0.3912, 0.2403]], "relaxed_in": "r²SCAN", "starting_structure": "a calculated one from the Materials Project"}, "values": {"neel_temperature_K": 14, "mean_field_temperature_K": 21, "curie_weiss_temperature_K": -14, "model_keeps_the_order": true, "magnon_bandwidth_meV": 12, "fastest_magnon_speed_km_per_s": 6.6, "slowest_magnon_speed_km_per_s": 2.4, "mean_spins_with_what_they_induce_μB": {"Nb": 1.0}, "chief_couplings": [{"pair": "Nb–Nb", "distance_Å": 5.33, "neighbours": 2, "spins": "parallel", "J_meV": 0.03}, {"pair": "Nb–Nb", "distance_Å": 5.45, "neighbours": 2, "spins": "opposed", "J_meV": -1.12}, {"pair": "Nb–Nb", "distance_Å": 5.48, "neighbours": 2, "spins": "opposed", "J_meV": -1.16}, {"pair": "Nb–Nb", "distance_Å": 5.92, "neighbours": 2, "spins": "parallel", "J_meV": 0.02}, {"pair": "Nb–Nb", "distance_Å": 6.0, "neighbours": 2, "spins": "parallel", "J_meV": 0.41}, {"pair": "Nb–Nb", "distance_Å": 6.02, "neighbours": 2, "spins": "opposed", "J_meV": 0.07}, {"pair": "Nb–Nb", "distance_Å": 7.97, "neighbours": 2, "spins": "opposed", "J_meV": -0.01}]}, "ground_state": {"method": "r²SCAN", "program": "dft", "energy_above_hull_meV_per_atom": 57, "magnetic_order": "antiferromagnetic"}, "notes_on_the_results": {"notes": ["All of one atom's couplings add up to: Nb +5.35 meV. In such a sum each counts as positive where it favours this order. In the model, parallel spins lie 4.4 meV per spin above this order, with the structure held.", "In the model this order is stable against every small turn, so no spiral, canting or other order lies lower.", "The remaining notes are on the crystal's structure and ground state.", "Without a U, the gap in r²SCAN of a compound with moments on an open d shell can be several times too narrow."]}, "run_times": {"this_property": ["r²SCAN single point, 14 runs (30 atoms, spin-polarised): from 9 s (72 k-points) to 17 s (96 k-points) on 16 vCPUs (AMD EPYC), summing to 2.9 min.", "UppASD, classical Heisenberg Monte Carlo temperature scan with the model's ground state and spin waves (2 spins and 14 couplings per cell, supercells of some thousands of spins): 39 s on 16 vCPUs (AMD EPYC).", "Together these used 57 vCPU-minutes."]}}